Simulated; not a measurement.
{"series": "Pt on Si's site in different crystals, at a charge of 0, as a scatterer of heat", "what_changes": "the host, in order of its own conductivity", "about": "These values are gathered from the members' own records, and the series may have further members that aren't given here. A pair of members is compared in the methods that have both. The methods disagree on it if two put it in opposite orders, each by more than any stated margin, and it's otherwise too close to tell if one is within that margin. Signs are counted likewise. A percentage is null where the mean size is within the margin. Agreement between methods doesn't show that they're right.", "quantities": [{"quantity": "the thermal resistivity that 1e20 defects per cm³ add at 300 K, in m K/kW", "methods_and_checks": ["Each value is from VASP's force constants in that method, our T-matrix for one defect, and phono3py's Boltzmann equation, with our own sum over the three lowest branches. HSE06 and PBEsol take part of their force constants from r²SCAN, so the three aren't independent. Scattering by free carriers is left out, and for dopants that give them the measured added resistivity is typically four times r²SCAN's. For other impurities r²SCAN's is typically off by a factor of 1.6, either way. Both missed our pass mark of 1.5. Defects nearly always lower the conductivity, so the tally of signs says little here."], "members": [{"member": "ordered SiGe", "note": "It's rough in r²SCAN, for a reason that its own record gives.", "r²SCAN": 50.3}, {"member": "Si", "note": "It's rough in r²SCAN, for a reason that its own record gives.", "r²SCAN": 30.0}]}, {"quantity": "the fall in the conductivity, as a mean over directions, at 300 K with 1e20 defects per cm³, in per cent", "methods_and_checks": ["Each value is from VASP's force constants in that method, our T-matrix for one defect, and phono3py's Boltzmann equation, with our own sum over the three lowest branches. HSE06 and PBEsol take part of their force constants from r²SCAN, so the three aren't independent. Scattering by free carriers is left out, and for dopants that give them the measured added resistivity is typically four times r²SCAN's. For other impurities r²SCAN's is typically off by a factor of 1.6, either way. Both missed our pass mark of 1.5. Defects nearly always lower the conductivity, so the tally of signs says little here."], "members": [{"member": "ordered SiGe", "note": "It's rough in r²SCAN, for a reason that its own record gives.", "r²SCAN": 86.5}, {"member": "Si", "note": "It's rough in r²SCAN, for a reason that its own record gives.", "r²SCAN": 82.6}]}, {"quantity": "the guest's mean stiffness against being moved alone, as a change in per cent from that of the atom that it replaces", "methods_and_checks": ["Each value is from VASP's force constants in that method, our T-matrix for one defect, and phono3py's Boltzmann equation, with our own sum over the three lowest branches. HSE06 and PBEsol take part of their force constants from r²SCAN, so the three aren't independent. Scattering by free carriers is left out, and for dopants that give them the measured added resistivity is typically four times r²SCAN's. For other impurities r²SCAN's is typically off by a factor of 1.6, either way. Both missed our pass mark of 1.5."], "members": [{"member": "ordered SiGe", "note": "It's rough in r²SCAN, for a reason that its own record gives.", "r²SCAN": 4.0}, {"member": "Si", "note": "It's rough in r²SCAN, for a reason that its own record gives.", "r²SCAN": 7.0}]}]}